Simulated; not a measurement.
{"formula": "Mn3Sc3Se8", "space_group": "R-3m", "property": "band gap", "method": {"name": "HSE06, without phonons or spin–orbit coupling", "program": "dft", "known_error": "In our tests on eight chalcogenides of divalent manganese, HSE06 missed the measured gap by 0.3 eV on average, and was about 1 eV too narrow in the one oxide."}, "notes": ["Whether the gap is direct is judged in the zone of the magnetic cell, which is twice as large as the crystal's primitive cell and folds its bands.", "HSE06 can hold up moments and open a false gap in a compound that is really a metal, as many with one d electron or a mixed valence are.", "The remaining notes are on the crystal's structure and ground state.", "r²SCAN can choose the wrong magnetic order, or give one to a crystal that really has none."], "caution": "The crystal's structure or ground state is in some doubt; see the notes after the results.", "structure": {"cell": {"a": 7.813, "c": 19.075}, "sites": [["Mn", "3a", 0, 0, 0], ["Mn", "6c", 0, 0, 0.3751], ["Sc", "9d", 0.5, 0, 0.5], ["Se", "6c", 0, 0, 0.2438], ["Se", "18h", 0.1563, 0.8437, 0.0834]], "relaxed_in": "r²SCAN", "starting_structure": "a calculated one from the Alexandria database"}, "values": {"band_gap_eV": 0.52, "gap_type": "indirect", "least_direct_gap_eV": 0.76}, "ground_state": {"method": "r²SCAN", "program": "dft", "energy_above_hull_meV_per_atom": 24, "band_gap_eV": 0.27, "magnetic_order": "antiferromagnetic"}, "notes_on_the_results": {"notes": ["The remaining notes are on the crystal's structure and ground state.", "In its magnetic order, a distortion strains the crystal by up to 2.1% and shifts atoms by up to 0.09 Å, which is averaged out in the structure that is given.", "Calculated moments can open a gap as narrow as this crystal's in one that is really a metal, as r²SCAN's do in TaSe₂, though a real gap may also be wider."]}, "run_times": {"this_property": ["HSE06 single point with band energies, 4 runs (28 atoms, 15 k-points, spin-polarised): from 95 s (bands at 7 k-points) to 2.0 min (bands at 14 k-points) on 32 vCPUs (AMD EPYC), summing to 7.1 min.", "PBEsol+U single point, 2 runs (28 atoms, 4 k-points, spin-polarised): 12 to 18 s each on 4 vCPUs (AMD EPYC).", "PBEsol+U search for the lowest filling of the orbitals (28 atoms, 4 k-points, spin-polarised, light settings): 44 s on 4 vCPUs (AMD EPYC).", "Together these used 3.9 vCPU-hours."]}}